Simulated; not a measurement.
{"formula": "CaU2Si2O10(OH)2·5H2O", "space_group": "P2_1", "property": "relaxed structure and formation energy", "method": {"name": "r²SCAN", "program": "dft", "known_error": "On compounds of Pa to Cm in our tests, with or without rVV10, it missed over 50 measured formation enthalpies by 0.07 to 0.08 eV per atom and 147 volumes by 2.2% on average. Its competing phases and elements may have used any of our builds. Put on one zero, their energies agreed within 0.13 meV per atom in nine of ten, but about one magnetic run in fifty ended in another state."}, "notes": ["The values with spin–orbit coupling rest on a further run, with no atom moved. All the others leave it out. With Pa to Cm we haven't tested the coupling's effect on the formation energy against measurement, and it can differ much between functionals and between programs.", "The hull is built from a list of measured and predicted phases of these elements, in the same method. Most of those were relaxed by a learned potential and then loosely by DFT, which in a few left the potential's cell as it was.", "In our tests the cohesive energies of Th to Cm missed by up to 1 eV per atom.", "The formation energy leaves out zero-point energy, which matters with so much hydrogen.", "A label such as U1 counts that element's sites, in the structure's order.", "Our list of phases has no other structure of this formula, so none was compared.", "Uranium has no stable isotope, so this crystal is radioactive.", "Where empty 5f levels set the gap, that in r²SCAN can be far narrower than a hybrid functional's, and we haven't tested it against measurement.", "With spin–orbit coupling a gap in r²SCAN is usually too narrow, so it needn't be nearer the real one than the gap without."], "caution": "Some of these results are doubtful; see the notes after them.", "structure": {"cell": {"a": 6.676, "b": 7.012, "c": 15.834, "beta": 97.88}, "sites": [["Ca", "2a", 0.2319, 0.0074, 0.2322], ["U", "2a", 0.3637, 0.899, 0.9937], ["U", "2a", 0.3655, 0.9654, 0.4952], ["H", "2a", 0.0322, 0.5325, 0.6279], ["H", "2a", 0.03, 0.3357, 0.3404], ["H", "2a", 0.1483, 0.3358, 0.8231], ["H", "2a", 0.0761, 0.3443, 0.1218], ["H", "2a", 0.1843, 0.5903, 0.7095], ["H", "2a", 0.1762, 0.1208, 0.71], ["H", "2a", 0.2148, 0.4376, 0.1973], ["H", "2a", 0.265, 0.606, 0.3062], ["H", "2a", 0.2835, 0.0696, 0.7999], ["H", "2a", 0.4197, 0.7469, 0.7932], ["H", "2a", 0.4332, 0.7665, 0.6959], ["H", "2a", 0.4585, 0.6587, 0.2652], ["Si", "2a", 0.1582, 0.3999, 0.9628], ["Si", "2a", 0.1578, 0.4639, 0.4674], ["O", "2a", 0.0276, 0.8963, 0.9826], ["O", "2a", 0.026, 0.9725, 0.477], ["O", "2a", 0.0407, 0.5818, 0.6869], ["O", "2a", 0.0672, 0.4063, 0.8603], ["O", "2a", 0.0769, 0.4595, 0.3639], ["O", "2a", 0.1516, 0.317, 0.1782], ["O", "2a", 0.264, 0.1734, 0.7583], ["O", "2a", 0.3107, 0.6635, 0.2561], ["O", "2a", 0.3147, 0.2218, 0.9806], ["O", "2a", 0.3124, 0.6436, 0.4819], ["O", "2a", 0.3146, 0.2901, 0.4957], ["O", "2a", 0.3147, 0.5746, 0.9901], ["O", "2a", 0.357, 0.8889, 0.8777], ["O", "2a", 0.357, 0.984, 0.3799], ["O", "2a", 0.375, 0.9161, 0.1091], ["O", "2a", 0.3807, 0.9441, 0.6103], ["O", "2a", 0.4424, 0.6741, 0.7426]], "relaxed_in": "r²SCAN", "before_relaxation": {"source": "a measured one from the Crystallography Open Database", "space_group": "P2_1", "cell": {"a": 6.665, "b": 7.002, "c": 15.909, "beta": 97.27}, "sites": [["Ca", "2a", 0.2233, 0, 0.2318], ["U", "2a", 0.366, 0.9015, 0.9943], ["U", "2a", 0.366, 0.9659, 0.4943], ["H", "2a", 0.055, 0.4997, 0.633], ["H", "2a", 0.063, 0.3407, 0.344], ["H", "2a", 0.109, 0.3397, 0.827], ["H", "2a", 0.117, 0.3677, 0.125], ["H", "2a", 0.188, 0.5907, 0.707], ["H", "2a", 0.195, 0.0667, 0.711], ["H", "2a", 0.197, 0.3677, 0.23], ["H", "2a", 0.258, 0.5977, 0.32], ["H", "2a", 0.32, 0.0747, 0.816], ["H", "2a", 0.391, 0.7157, 0.797], ["H", "2a", 0.443, 0.7537, 0.694], ["H", "2a", 0.469, 0.7067, 0.266], ["Si", "2a", 0.1595, 0.4041, 0.9671], ["Si", "2a", 0.1595, 0.4633, 0.4671], ["O", "2a", 0.0271, 0.8972, 0.9787], ["O", "2a", 0.0271, 0.9702, 0.4787], ["O", "2a", 0.0493, 0.5508, 0.6869], ["O", "2a", 0.0726, 0.4146, 0.8662], ["O", "2a", 0.0726, 0.4528, 0.3662], ["O", "2a", 0.1366, 0.3114, 0.181], ["O", "2a", 0.2653, 0.1538, 0.7615], ["O", "2a", 0.2948, 0.6692, 0.2562], ["O", "2a", 0.3127, 0.2245, 0.9802], ["O", "2a", 0.3127, 0.6429, 0.4802], ["O", "2a", 0.3163, 0.2901, 0.4952], ["O", "2a", 0.3163, 0.5773, 0.9952], ["O", "2a", 0.3607, 0.8833, 0.8807], ["O", "2a", 0.3607, 0.9841, 0.3807], ["O", "2a", 0.376, 0.9225, 0.1076], ["O", "2a", 0.376, 0.9449, 0.6076], ["O", "2a", 0.4517, 0.6657, 0.7431]]}}, "values": {"formation_energy_eV_per_atom": -2.082, "energy_above_hull_meV_per_atom": 0, "cohesive_energy_eV_per_atom": 4.98, "band_gap_eV": 2.37, "gap_is_direct": true, "least_direct_gap_eV": 2.37, "density_g_per_cm3": 3.87, "volume_Å3_per_atom": 10.8, "magnetic_order": "none", "formation_energy_with_spin_orbit_eV_per_atom": -2.091, "band_gap_with_spin_orbit_eV": 2.06, "least_direct_gap_with_spin_orbit_eV": 2.06, "dimensions_of_bonding": 3, "is_polar": true, "nearest_neighbours_Å": {"H–O": 0.97, "Si–O": 1.61, "U–O": 1.82, "Ca–O": 2.37}, "neighbours": {"Ca": "7 O at 2.37 to 2.49 Å", "U1 and U2": "7 O (2 at 1.82 to 1.83 and 5 at 2.23 to 2.47 Å, the nearest two 178° apart) [distorted UO₇ pentagonal bipyramid]", "H1 and H4": "1 O at 0.98 to 0.99 Å, facing 1 O at 1.71 to 1.74 Å (O–H···O 169 to 173°)", "H2, H3, H5, H7, H8, H9, H10, H11 and H12": "1 O at 0.97 to 0.99 Å, facing 1 O at 1.76 to 1.94 Å (O–H···O 153 to 174°)", "H6": "1 O at 0.97 Å, facing 1 O at 2.23 Å (O–H···O 160°)", "Si1 and Si2": "4 O at 1.61 to 1.65 Å [SiO₄ tetrahedron, angles 99 to 115°]", "O1 and O2": "1 Si at 1.61 Å and 1 U at 2.23 to 2.25 Å", "O3, O6, O8 and O17": "2 H at 0.97 to 0.99 Å (105 to 107° apart) and 1 Ca at 2.37 to 2.49 Å", "O4": "1 H at 0.99 Å, 1 Si at 1.65 Å and 1 Ca at 2.42 Å", "O5": "1 H at 0.98 Å and 1 Si at 1.65 Å", "O7": "2 H at 0.97 and 0.98 Å (105° apart)", "O9, O10, O11 and O12": "1 Si at 1.63 Å and 2 U at 2.29 to 2.47 Å", "O13": "2 H at 1.76 and 1.79 Å (bonded to other atoms) and 1 U at 1.83 Å", "O14 and O15": "1 U at 1.82 Å and 1 Ca at 2.37 to 2.38 Å", "O16": "1 U at 1.82 Å"}, "shortest_distances_of_other_pairs_Å": {"U–Si": 3.16, "Ca–Si": 3.83, "U–U": 3.93}, "lowest_mixture_of_other_formulas": [{"formula": "H2O", "space_group": "Cmc2_1", "share_of_atoms": 0.529, "formation_energy_eV_per_atom": -1.045, "structure_is_from": "the Materials Project"}, {"formula": "SiO2", "space_group": "P3_221", "share_of_atoms": 0.176, "formation_energy_eV_per_atom": -3.021, "structure_is_from": "the Materials Project"}, {"formula": "CaUO4", "space_group": "R-3m", "share_of_atoms": 0.176, "formation_energy_eV_per_atom": -3.479, "structure_is_from": "the Materials Project"}, {"formula": "UO3", "space_group": "I4/mmm", "share_of_atoms": 0.118, "formation_energy_eV_per_atom": -3.24, "structure_is_from": "our own calculations"}], "energy_above_that_mixture_meV_per_atom": -1}, "measured": ["Measured at an unlisted temperature: a = 6.665 Å, b = 7.002 Å, c = 15.909 Å and β = 97.27° (Ginderow, Acta Crystallographica, Section C, 1988; COD 9011364). The relaxed volume is 0.3% smaller. In the measured cell, the relaxed fractional coordinates put every atom but H within 0.21 Å of its measured place, and every H within 0.73 Å. A measured place of H is often rough, above all where it was found with X-rays, which hardly see H and put it too near the atom that it is bonded to.", "Measured: density 3.8618 g/cm³ (uranophane-α, from X-ray cell).", "Measured: density 3.8 g/cm³ (uranophane).", "Measured: density 3.85 g/cm³ (uranophane, calculated from X-ray cell)."], "notes_on_the_results": {"notes": ["DFT reaches this structure both by itself and after a learned potential has taken the relaxation's first steps. No distortion of lower symmetry was looked for, except any that an order of spins or orbitals brings, so the crystal may be unstable against one.", "Through its 7 O, Ca shares corners with 2 U and 1 Si. Through its 7 O, each U shares edges with 2 U and 1 Si, and corners with 1 Ca and 3 Si. Through its 4 O, Si1 shares an edge with 1 U, and corners with 1 Ca and 3 U. Through its 4 O, Si2 shares an edge with 1 U, and corners with 3 U.", "The formation energy is relative to fcc Ca, α-U, H₂ molecules, diamond Si and O₂ molecules.", "The relaxed crystal is itself among the listed phases, one from the Materials Project, and the Materials Project or the COD lists a sample in its space group.", "No moments survive from a start with parallel spins.", "The band gap is direct, at the zone-boundary point k = (0.5, 0, 0). The conduction bands are as low at the zone-boundary point k = (0, 0, 0.5), to within 0.01 eV. Here k is in the reciprocal axes of the conventional cell.", "Its band edges weren't searched for again with spin–orbit coupling, so its gap with that may be too wide."]}, "run_times": {"relaxation_and_ground_state": ["The learned potential PET-OMat, first guess at the structure, which DFT may not use (68 atoms): 73 s on 4 vCPUs (AMD EPYC).", "r²SCAN single point, 2 runs (68 atoms, 18 k-points, spin-polarised): 31 to 32 s each on 16 vCPUs (AMD EPYC).", "r²SCAN single point (68 atoms, 8 k-points): 36 s on 4 vCPUs (AMD EPYC).", "r²SCAN relaxation, 4 runs (68 atoms): from 44 s (8 k-points, 3 steps) to 6.4 min (18 k-points, 15 steps) on 16 vCPUs (AMD EPYC), summing to 12 min.", "r²SCAN single point with band energies, 2 runs (68 atoms, 18 k-points): 28 s (bands at 20 k-points) and 58 s (bands at 60 k-points) on 16 vCPUs.", "r²SCAN+SOC single point with band energies (68 atoms, 8 k-points, bands at 10 k-points): 52 s on 16 vCPUs (AMD EPYC).", "Together these used 4.2 vCPU-hours."]}}